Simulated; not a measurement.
{"fragment": "SiH2Cl", "formula": "SiH2Cl", "covered_by": "CO*, 9 in the cell, or 7.8 a nm²", "face": "NiSi₂(111)", "about": "Part of a network of reactions for the thermal atomic layer deposition of NiSi2 on itself. The slab was cut from the crystal at rev-vdW-DF2's lattice (a = 5.437 Å), and is 10.9 Å thick, with its lowest 50% of atoms held and Si outermost. In rev-vdW-DF2 it had the lowest surface energy of 18 endings of 9 low-index faces that aren't polar, each in its smallest cell, at chemical potentials midway between those of the film's equilibria with its two neighbouring solids. In rev-vdW-DF2's tests of this slab with Cl, CO and an adatom, a finer k-mesh than the energies' moved an energy of adsorption by up to 0.02 eV (2.5%), a wider cell (where the site was the same) by 0.009 eV (1.1%), and more held layers by 0.01 eV (1.2%), where the percentages are of those energies' mean size.", "method": "Plane-wave PAW DFT in our DFT code. rev-vdW-DF2 made the structures and vibrations, from starts that learned potentials proposed, and r²SCAN+rVV10, optB88-vdW and RPBE are single points on those structures. optB88-vdW is close kin to rev-vdW-DF2, so their agreement shows little. RPBE has no dispersion, so it binds large fragments too weakly, to the slab and to each other. A star marks what is adsorbed. Energies are electronic, with no zero-point energy unless they say so. PET-MAD ran with D3 dispersion. The slab is Ni36Si72, with its lowest 54 atoms held, in a cell of 1.15 nm² by 27.5 Å, with a dipole correction. Its k-mesh is 2×2 shifted for structures and 3×3 shifted for energies, which are extrapolated from a Gaussian smearing of 0.2 eV. Each energy had a search for lower electronic states. rev-vdW-DF2's also tested for a magnet, and the other methods have spin only where it found one. In a bond or a structure the slab's atoms are marked (s) and the layer's (l), and z is from the slab's highest atom under the layer alone. Atoms count as bonded within 1.22 times the sum of their covalent radii plus 0.1 Å, and hollows of different stacking aren't told apart. Wavenumbers are with the slab held still, so by the reduced mass the stretch of a bond to one of its atoms is too low, by up to about half where that atom is much the lighter. The layer is held still too, so the stretch of a heavy atom's bond to one of its light atoms can be several times too low. The layer's copies are spectators, and whatever the equation names is added to them. Every structure has that same count, which stay whole on the slab but are arranged anew, and its energy is taken against the layer alone, as its own search arranged it, which needn't be the lowest way. What is added can squeeze the spectators into the rest of a small cell, which can cost more than on a wide face at this coverage. Only a metal atom that is added, bare or in a complex, may bond to spectators, and not if one of its ligands is their like. Any other bond to one counts as another species, and so as another step. Whether such a layer would form, or last at a process's temperature, isn't tested here.", "the_layer_alone_in_rev-vdW-DF2": {"copies_by_their_bonds": {"C to 1 Si": 5, "C to 1 Ni and 1 Si": 4}}, "known_errors": ["Against 9 binding energies of H, O and small molecules on Ru, Rh and Ir, derived from measurements, the mean absolute error was 0.33 eV (29% of the mean size) in rev-vdW-DF2, 0.49 (43%) in r²SCAN+rVV10, 0.33 (29%) in optB88-vdW and 0.29 (25%) in RPBE. In rev-vdW-DF2, all of them were too strong. RPBE's error is mostly that of NH₃ and two alkanes, which it binds too weakly or not at all. In rev-vdW-DF2, 7 differences between them of over 0.2 eV (0.61 on average) were 25% off, and 100% had the right sign. So rev-vdW-DF2 missed our pass mark (0.2 eV and 25%, with differences under 50% off and 85% right in sign). Trends between faces are barely tested. No measured case had a halogen, a precursor or a large ligand, or was on Mo or a compound.", "That check is of clean faces. Among spectators only two values were checked, water's binding among O on Ru and CO's barrier to burning among O on Rh (with 0.44 of a layer, against the measured 0.5), and the mean absolute error was 0.18 eV (20% of the mean size) in rev-vdW-DF2, 0.33 (37%) in r²SCAN+rVV10, 0.18 (21%) in optB88-vdW and 0.27 (30%) in RPBE. These are too few for a pass.", "A lower arrangement may exist. A fragment that is no step's reactant has seldom had such a start.", "Of 161 random states and tops on covered faces, a search twice as long from another seed found one lower by over 0.1 eV for 29 (18%), by 1.12 eV at most, and only a higher one for 25. It found one for 1 of the 2 that had none.", "In 14 random cases with no spin in the narrower cells, VASP's r²SCAN+rVV10 gave the saddles' heights over their two ends within 0.008 eV of this program's on average (1.0% of their mean size), and 0.04 eV at worst."], "search": "The learned potential PET-MAD relaxed 121 starts, and then 128 changes to the lowest. Some were set aside, as two spectators came within bonding distance (46 starts); it bonded to a spectator (13 starts); it broke up (1 start). Another learned potential relaxed the lowest again. DFT relaxed 5 of the proposed structures.", "reaction": "SiH4(g) + HCl(g) → SiH2Cl* + 1.5 H2(g)", "its_energy_eV": {"covered": {"rev-vdW-DF2": -1.5, "r²SCAN+rVV10": -1.66, "optB88-vdW": -1.6, "RPBE": -0.55, "range": "1.11 eV, 84% of their mean size (0.16 eV without RPBE)", "signs": "agree"}, "clean": {"rev-vdW-DF2": -1.52, "r²SCAN+rVV10": -1.64, "optB88-vdW": -1.58, "RPBE": -0.96}}, "rise_from_the_clean_face_eV": {"rev-vdW-DF2": 0.01, "r²SCAN+rVV10": -0.02, "optB88-vdW": -0.01, "RPBE": 0.42, "range": "0.44 eV, 383% of their mean size (0.03 eV without RPBE)", "signs": "too near zero to tell"}, "in_rev-vdW-DF2": {"bonded": "Si to 1 Si", "bonded_on_the_clean_face": "Si to 1 Si", "bonds_to_the_slab_Å": {"Si1–Si(s)": [2.33]}, "own_bonds_Å": {"Si1–H2": 1.49, "Si1–H3": 1.49, "Si1–Cl4": 2.08}, "bader_charge_e": 0.01, "bader_charges_e": {"Si1": 2.0, "H2": -0.63, "H3": -0.63, "Cl4": -0.73}, "work_function_eV": {"the_layer_alone": 5.29, "with_it": 5.32}, "wavenumbers_cm-1": "50 67 92 111 290 438 499 655 753 891 2142 2174", "to_the_nearest_spectators_Å": ["H2–C(l) 2.82", "H3–O(l) 2.99", "Cl4–C(l) 3.26"], "structure_Å": "Si1 0.00 0.00 1.97; H2 -0.25 1.36 2.52; H3 -1.05 -0.94 2.46; Cl4 1.84 -0.62 2.73; Si(s) 0.08 0.00 -0.36; C(l) -1.39 3.69 1.40; O(l) -3.36 -2.78 1.95; C(l) 2.12 -3.63 1.51"}, "doubts": ["Some of these results are doubtful; see the notes after them."], "notes_on_the_results": {"doubts": ["SiH2Cl*, with the layer, moves an atom of the slab by about 0.94 Å, so it doesn't simply lie on the face as that was cut.", "The layer itself may not last. In rev-vdW-DF2 a structure of it in which two copies came within bonding distance lay 0.56 eV lower, and was set aside."]}, "run_times": ["a search for a fragment's layers with the learned potential PET-MAD (144 atoms): 4,482 s on 16 vCPUs (AMD EPYC).", "anneals by molecular dynamics, and relaxations with a learned potential, and not DFT (126 atoms): 130 s on one shared H100.", "relaxations with a learned potential, and not DFT, 2 runs (126 to 130 atoms): 2 to 3 s each on one shared H100.", "rev-vdW-DF2 relaxation of a slab in our DFT code, 10 runs (126 to 130 atoms): 128 to 413 s each on 16 vCPUs (AMD EPYC, Intel Xeon).", "rev-vdW-DF2 single point on a slab in our DFT code, with a search for lower electronic states, 5 runs (126 to 130 atoms): 52 to 985 s each on 16 vCPUs (AMD EPYC, Intel Xeon).", "a search for a fragment's poses with the learned potential PET-MAD (112 atoms): 252 s on 16 vCPUs (AMD EPYC).", "a search for a fragment's poses among spectators with the learned potential PET-MAD (130 atoms): 1,086 s on 16 vCPUs (AMD EPYC).", "r²SCAN+rVV10 single point on a slab in our DFT code, with a search for lower electronic states, 3 runs (126 to 130 atoms): 188 to 371 s each on 16 vCPUs (AMD EPYC, Intel Xeon).", "optB88-vdW single point on a slab in our DFT code, with a search for lower electronic states, 3 runs (126 to 130 atoms): 83 to 98 s each on 16 vCPUs (AMD EPYC, Intel Xeon).", "RPBE single point on a slab in our DFT code, with a search for lower electronic states, 3 runs (126 to 130 atoms): 66 to 161 s each on 16 vCPUs (AMD EPYC, Intel Xeon).", "rev-vdW-DF2 force constants of an adsorbate by finite differences in our DFT code (130 atoms): 554 s on 16 vCPUs (Intel Xeon)."]}